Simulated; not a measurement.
{"formula": "Bi2Ge2S5", "space_group": "P-3m1", "property": "infrared spectrum", "method": {"name": "r²SCAN+rVV10, from the harmonic vibrations at Γ and the Born charges, with the response to a field in r²SCAN", "program": "dft", "known_error": "In our tests of r²SCAN on 200 measured infrared and Raman lines of 41 crystals, half of the frequencies were within 1.6% and nine in ten within 7%, soft ones worst, but no intensity was compared with a measurement."}, "notes": ["By symmetry, the optical modes are 4A1g + 4Eg, seen in Raman spectra alone; and 4A2u + 4Eu, seen in infrared spectra alone.", "Only a few kinds of bond are examined in naming a mode's motion, so it may also stretch others.", "The lines are at their harmonic, transverse frequencies, and a negative one is imaginary. Stability away from Γ wasn't calculated. Intensities are areas, averaged over directions and for a mole of the formula as it's written. A relative one has the largest as 100, and is null where symmetry forbids the line. Brackets give the direction of the field that is absorbed. Only the main shares of the kinetic energy are given.", "The remaining notes are on the crystal's structure and ground state.", "The ground state's two gaps alone don't show whether spin–orbit coupling has inverted the bands.", "Without spin–orbit coupling, the gap in r²SCAN+rVV10 of a compound of Pb, Bi or Po can be far wider than the real one, as it is in PbTe and Bi₂Te₃.", "With spin–orbit coupling a gap in r²SCAN+rVV10 is usually too narrow, unless the bands are inverted, so it needn't be nearer the real one than the gap without."], "caution": "Some of these results are doubtful; see the notes after them.", "values": {"infrared_active_lines": 8, "strongest_line_cm-1": null, "as_calculated_for_the_unstable_structure": {"strongest_line_cm-1": null, "its_intensity_km_per_mol": null, "total_intensity_km_per_mol": 11374, "highest_polar_longitudinal_frequency_cm-1": 276, "lines": [{"frequency_cm-1": -97, "symmetry": "Eu (⊥ c)", "relative_intensity": 100, "raman_active": false, "kinetic_energy": "S 52%, Ge 48%"}, {"frequency_cm-1": 28, "symmetry": "Eg", "relative_intensity": null, "raman_active": true, "kinetic_energy": "Bi 83%"}, {"frequency_cm-1": 52, "symmetry": "A1g", "relative_intensity": null, "raman_active": true, "kinetic_energy": "Bi 79%, S 17%"}, {"frequency_cm-1": 61, "symmetry": "Eu (⊥ c)", "relative_intensity": 13, "raman_active": false, "kinetic_energy": "Bi 36%, Ge 32%, S 31%"}, {"frequency_cm-1": 63, "symmetry": "Eg", "relative_intensity": null, "raman_active": true, "kinetic_energy": "Ge 90%"}, {"frequency_cm-1": 102, "symmetry": "A2u (∥ c)", "relative_intensity": 0, "raman_active": false, "kinetic_energy": "Ge 50%, Bi 27%, S 24%"}, {"frequency_cm-1": 147, "symmetry": "Eg", "relative_intensity": null, "raman_active": true, "kinetic_energy": "S 94%", "motion": "stretches Bi–S"}, {"frequency_cm-1": 160, "symmetry": "A1g", "relative_intensity": null, "raman_active": true, "kinetic_energy": "Ge 80%"}, {"frequency_cm-1": 188, "symmetry": "Eu (⊥ c)", "relative_intensity": 6, "raman_active": false, "kinetic_energy": "S 95%", "motion": "stretches Bi–S"}, {"frequency_cm-1": 196, "symmetry": "A2u (∥ c)", "relative_intensity": 12, "raman_active": false, "kinetic_energy": "S 71%, Ge 26%", "motion": "stretches Bi–S"}, {"frequency_cm-1": 218, "symmetry": "Eg", "relative_intensity": null, "raman_active": true, "kinetic_energy": "S 97%", "motion": "stretches Bi–S"}, {"frequency_cm-1": 219, "symmetry": "Eu (⊥ c)", "relative_intensity": 2, "raman_active": false, "kinetic_energy": "S 99%", "motion": "stretches Bi–S"}, {"frequency_cm-1": 249, "symmetry": "A2u (∥ c)", "relative_intensity": 0, "raman_active": false, "kinetic_energy": "S 98%"}, {"frequency_cm-1": 261, "symmetry": "A1g", "relative_intensity": null, "raman_active": true, "kinetic_energy": "S 84%, Ge 16%", "motion": "stretches Bi–S"}, {"frequency_cm-1": 273, "symmetry": "A2u (∥ c)", "relative_intensity": 0, "raman_active": false, "kinetic_energy": "S 85%", "motion": "stretches Bi–S"}, {"frequency_cm-1": 281, "symmetry": "A1g", "relative_intensity": null, "raman_active": true, "kinetic_energy": "S 86%", "motion": "stretches Bi–S"}]}}, "structure": {"cell": {"a": 3.925, "c": 15.657}, "sites": [["Bi", "2c", 0, 0, 0.3154], ["Ge", "2d", "1/3", "2/3", 0.0971], ["S", "1a", 0, 0, 0], ["S", "2d", "1/3", "2/3", 0.4099], ["S", "2d", "1/3", "2/3", 0.8074]], "relaxed_in": "r²SCAN+rVV10", "starting_structure": "a calculated one, made by putting other elements into a structure from the Materials Project or the Crystallography Open Database and relaxing it with the learned potential PET-OMat"}, "ground_state": {"method": "r²SCAN+rVV10", "program": "dft", "energy_above_hull_meV_per_atom": 85, "magnetic_order": "none"}, "notes_on_the_results": {"notes": ["The mode at 97i cm⁻¹ would give the strongest line if its frequency were real. No line or strength counts as a value, since the structure is unstable.", "The Born charges, as means over directions and each element's atoms, are 5.34 for Bi, 4.82 for Ge and −4.06 for S. A line's dipole needn't follow from the mean Born charges, since their principal values run from 3.16 to 6.42 for Bi, from 2.48 to 5.98 for Ge and from −5.74 to −1.43 for S.", "An imaginary frequency means that in r²SCAN+rVV10 the crystal would distort along that vibration. Moving the atoms along the vibration at 97i cm⁻¹ would lower the space group to Cm or C2, or further, depending on how its components are combined.", "Spin–orbit coupling may invert the bands, and these values, which leave it out, could then be far off."]}, "run_times": {"this_property": ["r²SCAN+rVV10 finite-difference Γ-point phonons with their ground state (9 atoms, 225 k-points): 2.7 min on 4 vCPUs (Intel Xeon 6975P-C).", "r²SCAN DFPT permittivity and Born charges with their ground state (9 atoms, 225 k-points, 1,152-point k-mesh for the density and further k-points of its own for the field's response): 44 s on 16 vCPUs (AMD EPYC).", "Together these used 22 vCPU-minutes."]}}